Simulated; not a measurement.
{"film": "amorphous Al₂O₃", "guest": "Cr", "method": "Plane-wave PAW DFT in our DFT code, at Γ, in fixed periodic cells with one added atom of the guest. Many starts were proposed by a learned potential, and r²SCAN found every structure here, with a cutoff of 330 eV, coarse grids and a held total spin. Energies are single points at those structures, with a free spin and the program's search for lower electronic states, in r²SCAN, r²SCAN+rVV10 and PBEsol at 570 eV, and in HSE06 and DD-PBE0 at 510 eV. (The cutoffs are smooth, and the program's warnings quote their upper ends, 10% higher.) Another method may prefer another site, spin or path than r²SCAN's. DD-PBE0 is PBE0 with 1/ε∞ of exact exchange, here 0.36. A full shell with a wide gap was tested for a magnetic state only in r²SCAN. There is no spin–orbit coupling, and no thermal or zero-point term. A cell's highest filled and lowest empty Kohn–Sham levels are given where they lie at the guest, shifted for its images, which can put them outside the gap.", "cells": "The film is modelled by 6 periodic cells, with no surface, which were chosen from 8 for a low energy and a wide gap. First the learned potential PET-MAD-S 1.6 quenched them from the melt at a median rate of about 60 K/ps, with springs to keep hot anions from pairing. r²SCAN, in an earlier build of our DFT code, then aged each by keeping whichever of over 100 local disturbances lowered it, and r²SCAN+rVV10 relaxed it to zero stress. This record uses 4 of them.", "check_against_measurements": "We found no measured energy of solution or charge level to check these against. Ten ions' bonds in silica, two silicate glasses and As₂Se₃ were a mean of 3.7% from those in X-ray absorption, and mostly too long, which missed our mark of 3%. The measured ions have compensating charges nearby, which these lack, and six are in a glass of another composition.", "known_errors": "Cells scatter by a median 0.14 eV, and in 10 trials another seed's first search moved the stablest energy by a mean of 0.15 eV (each about 6% of a typical one), and at worst by 0.65 eV. In cells four times as large, 9 energies at charge +1 moved by a mean of 0.02 eV (about 1%), 16 at +2 by 0.10 eV (2%), and 10 at higher charges by 0.25 eV (5%), and at worst by 0.53 eV. About a tenth of charged sites have a potential that is centred away from the guest, and can be further off. VASP's r²SCAN, at the same structures, differed from 21 energies of solution by a mean of 0.04 eV (1.5%). A search twice as hard found a site over 0.1 eV lower for 16 of 81 charges, and ended that much higher for 3. Real films have rarer and deeper sites, and other defects, than a few small cells do, and their density may differ.", "film_alone": {"atoms_in_a_cell": {"Al": 44, "O": 66}, "density_g_per_cm3": 3.18, "r²SCAN_permittivity_at_Γ_as_a_median_of_three_cells": {"static": 7.99, "optical": 2.79}, "gap_at_Γ_eV": {"r²SCAN": 4.46, "r²SCAN+rVV10": 4.38, "PBEsol": 3.7, "HSE06": 5.53, "DD-PBE0": 7.41}}, "definitions": "An energy of solution is that of moving one atom from its own crystal (antiferromagnetic bcc Cr, relaxed in each semilocal method on a dense mesh), or from the vacuum, to the lowest site found in a cell. Any electrons go to or from the middle of that method's gap. A real contact sets another Fermi level, and each eV higher adds the charge × 1 eV, so a negative energy needn't mean that the metal dissolves. A charge is the whole cell's, and needn't be the guest's oxidation state. Its images are corrected by Kumagai and Oba's scheme. Charges from 0 to +4 were tried. A learned potential relaxed over 100 starts in a cell, in its voids and its bonds, and at each charge r²SCAN relaxed the lowest few and some others. In cell 1 r²SCAN also started from low sites found there for Pb, Al and Sb. In cell 2 r²SCAN also started from low sites found there for Fe, Mg and V. In cell 3 r²SCAN also started from low sites found there for Mo, Rh and Sb. In cell 4 r²SCAN also started from low sites found there for Y, Pd and Hf. The guest replaces no atom, so a slow reaction with the film could end lower. A charge has values only if r²SCAN leaves no loose electron, hole or spin in the film in at least half of the cells, though the film's own bonds may take up or give a pair of electrons. A level under 0 or over the gap lies in a band. Two of the film's atoms count as bonded up to 0.33 Å over their covalent radii's sum, unless both are Si, Ge, B or P and they share two or more N, O or C neighbours. A bond is listed as broken or made only if their distance also changes by over 0.5 Å, and a metal's contacts with metals, Si or Ge aren't listed.", "stablest_charge_at_mid-gap": {"r²SCAN": "+2", "r²SCAN+rVV10": "+2", "PBEsol": "+2", "HSE06": "+2", "DD-PBE0": "+2"}, "its_mean_energy_of_solution_eV": {"from_its_crystal": {"r²SCAN": -0.45, "r²SCAN+rVV10": -0.58, "PBEsol": 0.42}, "from_the_free_atom": {"r²SCAN": -3.94, "r²SCAN+rVV10": -4.33, "PBEsol": -4.33, "HSE06": -4.38, "DD-PBE0": -5.0}}, "references'_moments_μB": {"the_free_atom": 6.0, "an_atom_of_its_crystal": {"r²SCAN": 2.4, "r²SCAN+rVV10": 2.4, "PBEsol": 0.0}}, "mean_charge_levels_over_the_valence_edge_eV": {"r²SCAN": {"+4/+3": -0.36, "+3/+2": 1.67, "+2/+1": 3.35, "+1/0": 3.95}, "r²SCAN+rVV10": {"+4/+3": -0.34, "+3/+2": 1.66, "+2/+1": 3.31, "+1/0": 3.91}, "PBEsol": {"+4/+3": -0.06, "+3/+2": 1.47, "+2/+1": 2.94, "+1/0": 3.36}, "HSE06": {"+4/+3": 0.02, "+3/+2": 2.21, "+2/+1": 4.32, "+1/0": 4.83}, "DD-PBE0": {"+4/+3": 0.66, "+3/+2": 3.17, "+2/+1": 5.53, "+1/0": 6.06}}, "methods_agree_on": {"the_stablest_charge": true, "the_sign_from_its_crystal": false, "the_sign_from_the_free_atom": true}, "by_charge": {"0": {"mean_from_its_crystal_eV": {"r²SCAN": 2.38, "r²SCAN+rVV10": 2.26, "PBEsol": 3.02}, "mean_from_the_free_atom_eV": {"r²SCAN": -1.11, "r²SCAN+rVV10": -1.49, "PBEsol": -1.73, "HSE06": -0.77, "DD-PBE0": -0.82}, "r²SCAN_lowest_sites": {"cell 1": {"from_its_crystal_eV": 2.92, "film's_bonds_changed": "none", "neighbours_Å": "O 2.04, O 2.13", "guest's_Bader_charge_e": 0.74, "cell's_moment_μB": 4.0, "guest's_Hirshfeld_moment_μB": 4.21, "atoms_within_3.6_Å_of_the_guest_xyz": "O -1.73 1.06 -0.17; O 1.86 -1.03 -0.16; O 1.81 0.18 2.01; O 1.31 0.86 -2.49; Al 2.44 -0.14 -1.65; O 2.10 2.31 0.04; Al -2.56 0.84 -1.74; O -1.43 -2.89 0.19; Al -2.85 0.78 1.31; Al -1.35 2.99 0.17; Al 1.72 -2.70 -0.89; O -0.34 -1.83 2.75; Al 2.01 1.98 1.78; Al 0.76 -0.51 3.22; O -0.37 3.09 -1.42; O -1.32 1.07 -2.97; Al 3.10 -1.01 1.25"}, "cell 2": {"from_its_crystal_eV": 2.76, "film's_bonds_changed": "none", "neighbours_Å": "O 2.05, O 2.09, O 2.49, Al 2.67", "guest's_Bader_charge_e": 0.5, "cell's_moment_μB": 4.0, "guest's_Hirshfeld_moment_μB": 3.81, "highest_filled_level": {"over_the_film's_valence_edge_eV": 3.3, "share_on_the_guest": 0.32}, "atoms_within_3.6_Å_of_the_guest_xyz": "O -1.54 1.03 -0.88; O 2.03 0.02 0.49; O -0.88 -2.20 -0.76; Al 2.06 1.37 -0.80; Al -1.09 0.10 2.44; O -0.57 -1.69 2.12; O 0.92 2.69 -0.78; Al -0.18 -2.98 0.70; O -2.62 0.37 1.62; O 1.52 -2.80 0.07; Al -1.89 0.46 -2.57; Al -0.77 2.81 -1.42; Al -2.65 1.81 0.50; Al 2.90 -1.61 0.36; Al -0.93 -2.17 -2.57; O -0.70 1.87 2.98"}, "cell 3": {"from_its_crystal_eV": 2.05, "film's_bonds_changed": {"broken": {"Al–O": 15}, "made": {"Al–O": 13}}, "neighbours_Å": "O 1.94, O 2.02, O 2.08, O 2.09, O 2.22", "guest's_Bader_charge_e": 1.44, "cell's_moment_μB": 4.0, "guest's_Hirshfeld_moment_μB": 3.52, "atoms_within_3.6_Å_of_the_guest_xyz": "O 0.11 1.93 -0.20; O -1.41 -0.46 -1.38; O 1.43 0.09 1.51; O 0.21 -2.04 0.40; O 1.24 -0.54 -1.76; Al 1.02 -1.58 1.93; Al -0.29 -0.81 -2.73; O -0.78 -1.19 2.50; O -1.42 1.61 1.91; Al -2.85 -0.91 -0.58; Al 0.80 -2.77 -1.05; Al -0.08 2.83 1.32; Al 3.02 0.46 0.84; Al 1.49 2.82 -0.92; Al -1.05 0.41 3.13; O 2.86 1.70 -0.37; Al -1.70 -2.49 1.75"}, "cell 4": {"from_its_crystal_eV": 1.79, "film's_bonds_changed": {"broken": {"Al–O": 17}, "made": {"Al–O": 16}}, "neighbours_Å": "O 1.95, O 2.07, O 2.33, O 2.53, Al 2.87", "guest's_Bader_charge_e": 0.87, "cell's_moment_μB": 4.0, "guest's_Hirshfeld_moment_μB": 3.78, "highest_filled_level": {"over_the_film's_valence_edge_eV": 3.04, "share_on_the_guest": 0.72}, "atoms_within_3.6_Å_of_the_guest_xyz": "O -1.87 0.44 -0.33; O 1.73 -1.05 0.44; O -1.08 -1.85 -0.92; O 0.96 -0.76 -2.22; Al 0.63 2.74 -0.56; Al 1.78 0.86 -2.10; Al 2.17 -1.62 -1.18; Al -2.66 -0.93 -1.16; Al -0.53 -1.53 -2.77; O -1.07 3.05 -0.21; O -0.50 1.61 2.79; Al -2.48 2.07 -0.55; Al 2.93 -0.42 1.52; O 2.34 1.14 2.17; Al -0.46 -3.44 -0.52; O -2.02 -0.51 -2.91"}}}, "+1": {"mean_from_its_crystal_eV": {"r²SCAN": 0.67, "r²SCAN+rVV10": 0.54, "PBEsol": 1.51}, "mean_from_the_free_atom_eV": {"r²SCAN": -2.82, "r²SCAN+rVV10": -3.21, "PBEsol": -3.23, "HSE06": -2.83, "DD-PBE0": -3.18}, "r²SCAN_lowest_sites": {"cell 1": {"from_its_crystal_eV": 1.14, "charge_correction_in_that_eV": 0.24, "film's_bonds_changed": "none", "neighbours_Å": "O 2.06, O 2.12", "guest's_Bader_charge_e": 0.9, "cell's_moment_μB": 5.0, "guest's_Hirshfeld_moment_μB": 4.39, "highest_filled_level": {"over_the_film's_valence_edge_eV": 2.06, "share_on_the_guest": 0.73}, "atoms_within_3.6_Å_of_the_guest_xyz": "O -1.80 0.99 -0.06; O 1.82 -1.10 -0.11; O 1.70 0.12 2.08; O 1.22 0.76 -2.36; Al 2.44 -0.23 -1.63; O 2.00 2.24 0.14; Al -2.64 0.80 -1.64; O -1.51 -2.91 0.29; Al -1.44 2.95 0.27; O -0.45 3.00 -1.29; Al 1.93 1.92 1.89; Al 1.64 -2.77 -0.80; O -1.38 1.00 -2.86; Al -2.95 0.74 1.40; O -0.43 -1.85 2.81; Al 0.68 -0.56 3.32; Al 3.02 -1.07 1.32"}, "cell 2": {"charge_correction_in_that_eV": 0.21, "film's_bonds_changed": {"broken": {"Al–O": 6}, "made": {"Al–O": 5}}, "neighbours_Å": "O 2.03, O 2.08, O 2.09, O 2.20, O 2.61", "guest's_Bader_charge_e": 0.96, "cell's_moment_μB": 5.0, "guest's_Hirshfeld_moment_μB": 4.01, "highest_filled_level": {"over_the_film's_valence_edge_eV": 3.37, "share_on_the_guest": 0.69}, "atoms_within_3.6_Å_of_the_guest_xyz": "O 0.72 1.27 -1.41; O 1.55 -1.33 0.42; O 0.45 1.42 1.47; O -1.67 -1.05 0.96; O -2.18 0.70 -1.25; Al -0.87 1.56 -2.11; Al 0.89 -0.51 -2.59; Al -2.91 0.09 0.31; Al 0.74 -2.76 0.85; Al -1.07 1.58 2.31; Al 2.08 1.92 1.30; O 2.56 -0.16 -1.84; Al 3.11 -0.81 -0.11; O -0.61 -3.17 -0.22; O -2.54 1.56 1.28; Al -1.49 -1.44 2.67; O -0.50 0.36 -3.41; O 0.66 -2.33 -2.49; O 0.04 -2.45 2.47; O 3.34 0.85 0.58; Al 2.46 1.94 -1.63; Al -2.33 -2.67 0.11; O -1.17 0.18 3.36"}, "cell 3": {"from_its_crystal_eV": 0.33, "charge_correction_in_that_eV": 0.09, "film's_bonds_changed": {"broken": {"Al–O": 15}, "made": {"Al–O": 14}}, "neighbours_Å": "O 1.94, O 2.01, O 2.08, O 2.09, O 2.21", "guest's_Bader_charge_e": 1.45, "cell's_moment_μB": 3.0, "guest's_Hirshfeld_moment_μB": 3.5}, "cell 4": {"from_its_crystal_eV": 0.17, "charge_correction_in_that_eV": 0.06, "film's_bonds_changed": {"broken": {"Al–O": 15}, "made": {"Al–O": 18}}, "neighbours_Å": "O 2.00, O 2.05, O 2.34, O 2.55", "guest's_Bader_charge_e": 0.95, "cell's_moment_μB": 5.0, "guest's_Hirshfeld_moment_μB": 4.3, "highest_filled_level": {"over_the_film's_valence_edge_eV": 3.13, "share_on_the_guest": 0.65}, "atoms_within_3.6_Å_of_the_guest_xyz": "O -1.76 0.73 -0.60; O 1.90 -0.76 0.09; O -1.02 -1.58 -1.39; O 0.91 -0.05 -2.39; Al 2.27 -1.14 -1.59; Al -2.54 -0.55 -1.54; O -0.44 2.05 2.45; Al 3.02 -0.06 1.19; Al -0.44 -1.03 -3.08; O 2.38 1.50 1.75; Al -2.34 2.35 -0.87; Al 1.08 1.55 2.88; Al 1.95 1.33 -2.63"}}}, "+2": {"mean_from_its_crystal_eV": {"r²SCAN": -0.45, "r²SCAN+rVV10": -0.58, "PBEsol": 0.42}, "mean_from_the_free_atom_eV": {"r²SCAN": -3.94, "r²SCAN+rVV10": -4.33, "PBEsol": -4.33, "HSE06": -4.38, "DD-PBE0": -5.0}, "r²SCAN_lowest_sites": {"cell 1": {"charge_correction_in_that_eV": 0.73, "film's_bonds_changed": {"broken": {"Al–O": 2}, "made": {"Al–O": 1}}, "neighbours_Å": "O 2.01, O 2.03, O 2.11, O 2.16", "guest's_Bader_charge_e": 1.44, "cell's_moment_μB": 4.0, "guest's_Hirshfeld_moment_μB": 3.66, "highest_filled_level": {"over_the_film's_valence_edge_eV": 0.95, "share_on_the_guest": 0.81}, "lowest_empty_level": {"over_the_film's_valence_edge_eV": 3.23, "share_on_the_guest": 0.71}}, "cell 2": {"charge_correction_in_that_eV": 0.82, "film's_bonds_changed": {"broken": {"Al–O": 7}, "made": {"Al–O": 5}}, "neighbours_Å": "O 1.98, O 1.99, O 2.08, O 2.08, O 2.15", "guest's_Bader_charge_e": 1.43, "cell's_moment_μB": 4.0, "guest's_Hirshfeld_moment_μB": 3.47, "highest_filled_level": {"over_the_film's_valence_edge_eV": 1.48, "share_on_the_guest": 0.73}, "atoms_within_3.6_Å_of_the_guest_xyz": "O 0.89 1.16 -1.34; O 1.58 -1.14 0.40; O -1.69 0.62 -1.03; O -1.49 -0.98 1.06; O 0.56 1.47 1.47; Al -0.67 1.63 -2.12; Al -2.80 0.12 0.43; Al 1.16 -0.41 -2.64; Al 0.88 -2.65 0.91; Al -0.92 1.67 2.37; O -0.46 -3.04 -0.19; O -2.40 1.62 1.34; Al 2.19 1.99 1.36; Al 3.22 -0.73 -0.05; O 2.79 -0.10 -1.82; Al -1.31 -1.37 2.78; O 0.86 -2.20 -2.43; Al -2.19 -2.61 0.19; O -0.31 0.41 -3.38; Al -2.59 -0.51 -2.22; O 0.21 -2.38 2.54; O -3.15 -1.41 -0.80; O -1.02 0.27 3.43"}, "cell 3": {"from_its_crystal_eV": -1.12, "charge_correction_in_that_eV": 0.55, "film's_bonds_changed": {"broken": {"Al–O": 15}, "made": {"Al–O": 14}}, "neighbours_Å": "O 1.94, O 2.01, O 2.08, O 2.09, O 2.21", "guest's_Bader_charge_e": 1.45, "cell's_moment_μB": 4.0, "guest's_Hirshfeld_moment_μB": 3.5, "highest_filled_level": {"over_the_film's_valence_edge_eV": 2.44, "share_on_the_guest": 0.75}, "atoms_within_3.6_Å_of_the_guest_xyz": "O 0.11 1.92 -0.21; O -1.39 -0.42 -1.38; O 1.46 0.12 1.49; O 0.19 -2.04 0.40; O 1.26 -0.53 -1.73; Al 1.05 -1.56 1.92; Al -0.28 -0.78 -2.72; O -0.74 -1.18 2.51; O -1.45 1.60 1.90; Al -2.85 -0.86 -0.59; Al 0.82 -2.75 -1.06; Al -0.12 2.80 1.32; Al 3.04 0.51 0.83; Al 1.46 2.81 -0.95; Al -1.03 0.41 3.14; Al -1.63 -2.49 1.69; O 2.92 1.80 -0.34"}, "cell 4": {"from_its_crystal_eV": -0.61, "charge_correction_in_that_eV": 0.62, "film's_bonds_changed": {"broken": {"Al–O": 16}, "made": {"Al–O": 18}}, "neighbours_Å": "O 1.92, O 2.05, O 2.07, O 2.52", "guest's_Bader_charge_e": 1.46, "cell's_moment_μB": 4.0, "guest's_Hirshfeld_moment_μB": 3.71, "highest_filled_level": {"over_the_film's_valence_edge_eV": 0.98, "share_on_the_guest": 0.84}, "lowest_empty_level": {"over_the_film's_valence_edge_eV": 2.81, "share_on_the_guest": 0.65}, "atoms_within_3.6_Å_of_the_guest_xyz": "O -1.63 0.82 -0.57; O 1.93 -0.65 0.14; O -0.80 -1.45 -1.24; O 1.01 0.10 -2.30; O -0.39 1.85 2.20; Al -2.44 -0.47 -1.51; Al 2.40 -1.03 -1.53; Al -0.27 -0.94 -3.02; O 2.42 1.56 1.72; Al 3.13 0.00 1.22; Al -2.22 2.48 -0.82; Al 1.13 1.61 2.87; Al -0.19 -3.20 -1.46; O 1.48 -2.57 -1.98; O -3.28 -0.42 1.34"}}}, "+3": {"mean_from_its_crystal_eV": {"r²SCAN": 0.12, "r²SCAN+rVV10": -0.06, "PBEsol": 0.8}, "mean_from_the_free_atom_eV": {"r²SCAN": -3.37, "r²SCAN+rVV10": -3.8, "PBEsol": -3.94, "HSE06": -3.83, "DD-PBE0": -4.46}, "r²SCAN_lowest_sites": {"cell 1": {"charge_correction_in_that_eV": 1.42, "film's_bonds_changed": {"broken": {"Al–O": 9}, "made": {"Al–O": 5}}, "neighbours_Å": "O 1.81, O 1.85, O 1.89, O 1.96", "guest's_Bader_charge_e": 1.82, "cell's_moment_μB": 3.0, "guest's_Hirshfeld_moment_μB": 2.67, "highest_filled_level": {"over_the_film's_valence_edge_eV": -0.1, "share_on_the_guest": 0.64}, "lowest_empty_level": {"over_the_film's_valence_edge_eV": 1.84, "share_on_the_guest": 0.71}, "atoms_within_3.6_Å_of_the_guest_xyz": "O -1.50 -0.26 -0.97; O 0.89 -1.08 1.21; O 0.00 1.74 -0.75; O 1.45 -0.41 -1.25; Al 2.50 -1.05 0.33; Al -1.69 1.70 -1.47; O 2.66 0.85 0.41; Al 2.10 1.36 -1.54; Al 1.13 -1.71 -2.42; Al 0.30 -2.50 2.00; O -2.09 0.20 2.45; Al 0.65 3.16 0.11; O 0.19 -2.94 -1.64; O -2.80 1.87 -0.19; Al -2.81 -1.41 -1.26; O 1.16 2.72 1.72; Al -3.07 1.26 1.36"}, "cell 2": {"charge_correction_in_that_eV": 1.78, "film's_bonds_changed": {"broken": {"Al–O": 6}, "made": {"Al–O": 6}}, "neighbours_Å": "O 1.89, O 1.90, O 1.93, O 1.96, O 2.10", "guest's_Bader_charge_e": 1.84, "cell's_moment_μB": 3.0, "guest's_Hirshfeld_moment_μB": 2.68, "highest_filled_level": {"over_the_film's_valence_edge_eV": -0.78, "share_on_the_guest": 0.65}, "lowest_empty_level": {"over_the_film's_valence_edge_eV": 1.43, "share_on_the_guest": 0.71}}, "cell 3": {"from_its_crystal_eV": -1.16, "charge_correction_in_that_eV": 1.53, "film's_bonds_changed": {"broken": {"Al–O": 15}, "made": {"Al–O": 13}}, "neighbours_Å": "O 1.89, O 1.91, O 1.95, O 2.00, O 2.03", "guest's_Bader_charge_e": 1.87, "cell's_moment_μB": 3.0, "guest's_Hirshfeld_moment_μB": 2.7, "highest_filled_level": {"over_the_film's_valence_edge_eV": -0.2, "share_on_the_guest": 0.65}, "lowest_empty_level": {"over_the_film's_valence_edge_eV": 2.14, "share_on_the_guest": 0.72}, "atoms_within_3.6_Å_of_the_guest_xyz": "O 0.02 1.88 -0.15; O 1.07 -0.32 -1.56; O -1.47 -0.40 -1.21; O 1.34 0.12 1.49; O 0.16 -1.98 0.42; Al 0.94 -1.57 1.98; Al -0.41 -0.75 -2.65; O -0.87 -1.12 2.45; O -1.54 1.52 1.87; Al 0.68 -2.85 -0.97; Al -0.23 2.80 1.39; Al 2.96 0.53 0.91; Al -2.98 -0.87 -0.50; Al 1.36 2.82 -0.89; O 2.81 1.80 -0.28; Al -1.15 0.43 3.22; O -0.18 -2.54 -2.43; Al 2.26 0.05 -2.78; Al -1.84 -2.48 1.84"}, "cell 4": {"from_its_crystal_eV": 0.55, "charge_correction_in_that_eV": 1.56, "film's_bonds_changed": {"broken": {"Al–O": 16}, "made": {"Al–O": 18}}, "neighbours_Å": "O 1.85, O 1.90, O 1.94, O 1.98", "guest's_Bader_charge_e": 1.85, "cell's_moment_μB": 3.0, "guest's_Hirshfeld_moment_μB": 2.77, "highest_filled_level": {"over_the_film's_valence_edge_eV": -1.14, "share_on_the_guest": 0.58}, "lowest_empty_level": {"over_the_film's_valence_edge_eV": 1.03, "share_on_the_guest": 0.74}, "atoms_within_3.6_Å_of_the_guest_xyz": "O -1.65 0.80 -0.23; O -0.85 -1.48 -0.84; O 0.77 0.19 -1.77; O 1.81 -0.63 0.48; Al -2.57 -0.48 -1.16; Al -0.38 -1.00 -2.67; Al 2.43 -1.12 -1.11; O -0.43 1.85 2.65; Al 1.95 1.46 -2.25; O 1.45 -2.56 -1.62; O -1.85 0.01 -2.81; Al -2.29 2.52 -0.42; Al 3.04 -0.02 1.61; Al -0.19 -3.30 -1.11; O -0.81 3.46 -0.19; O 2.40 1.54 2.14"}}}, "+4": {"mean_from_its_crystal_eV": {"r²SCAN": 2.71, "r²SCAN+rVV10": 2.47, "PBEsol": 2.71}, "mean_from_the_free_atom_eV": {"r²SCAN": -0.78, "r²SCAN+rVV10": -1.27, "PBEsol": -2.03, "HSE06": -1.08, "DD-PBE0": -1.42}, "r²SCAN_lowest_sites": {"cell 1": {"from_its_crystal_eV": 2.37, "charge_correction_in_that_eV": 2.73, "film's_bonds_changed": {"broken": {"Al–O": 11}, "made": {"Al–O": 6}}, "neighbours_Å": "O 1.67, O 1.81, O 1.85, O 2.02, O 2.12", "guest's_Bader_charge_e": 2.01, "cell's_moment_μB": 2.0, "guest's_Hirshfeld_moment_μB": 1.88, "lowest_empty_level": {"over_the_film's_valence_edge_eV": 0.64, "share_on_the_guest": 0.6}, "atoms_within_3.6_Å_of_the_guest_xyz": "O -0.93 -0.94 -1.02; O 0.87 -0.92 1.29; O 0.37 1.69 -0.65; O 1.64 -0.45 -1.08; O -1.82 1.07 0.15; Al -1.33 1.89 -1.33; Al 2.62 -1.00 0.48; Al 2.32 1.33 -1.34; O 2.85 0.87 0.55; Al 1.34 -1.75 -2.24; Al -2.65 -1.53 -1.07; Al 0.46 -2.41 2.15; O -1.49 0.98 -2.84; Al -2.73 1.09 1.62; O -1.92 0.05 2.77; Al 0.95 3.23 0.29; O 0.47 -3.08 -1.58; O -2.64 -2.32 0.51; O 1.35 2.72 1.89"}, "cell 2": {"from_its_crystal_eV": 2.78, "charge_correction_in_that_eV": 3.19, "film's_bonds_changed": {"broken": {"Al–O": 6}, "made": {"Al–O": 6}}, "neighbours_Å": "O 1.77, O 1.79, O 1.82, O 1.99, O 2.04", "guest's_Bader_charge_e": 2.05, "cell's_moment_μB": 2.0, "guest's_Hirshfeld_moment_μB": 1.88, "highest_filled_level": {"over_the_film's_valence_edge_eV": -1.57, "share_on_the_guest": 0.52}, "lowest_empty_level": {"over_the_film's_valence_edge_eV": -0.07, "share_on_the_guest": 0.63}, "atoms_within_3.6_Å_of_the_guest_xyz": "O 0.09 1.75 0.25; O 0.72 -1.11 -1.20; O -0.55 -1.14 1.31; O 1.71 -0.45 0.92; O -1.87 -0.52 -0.61; Al -1.64 -2.13 0.07; Al 2.16 -1.90 -0.40; Al 1.01 -1.35 2.38; O -0.64 0.36 -2.85; Al 1.59 2.66 -0.36; Al -2.13 -0.34 -2.36; O 2.86 1.44 -0.62; O 1.15 2.23 -2.11; Al 0.53 -1.01 -3.13; Al -0.70 3.19 1.29"}, "cell 3": {"from_its_crystal_eV": 1.49, "charge_correction_in_that_eV": 2.97, "film's_bonds_changed": {"broken": {"Al–O": 15}, "made": {"Al–O": 13}}, "neighbours_Å": "O 1.77, O 1.81, O 1.86, O 1.97, O 1.99", "guest's_Bader_charge_e": 2.08, "cell's_moment_μB": 2.0, "guest's_Hirshfeld_moment_μB": 1.92, "lowest_empty_level": {"over_the_film's_valence_edge_eV": -0.62, "share_on_the_guest": 0.63}, "atoms_within_3.6_Å_of_the_guest_xyz": "O 0.07 1.77 -0.08; O -1.39 -0.44 -1.09; O 1.07 -0.30 -1.49; O 0.22 -1.91 0.44; O 1.32 0.10 1.48; Al 0.94 -1.58 2.06; Al -0.34 -0.79 -2.66; O -0.88 -1.12 2.50; O -1.51 1.53 1.93; Al 0.71 -2.88 -0.91; Al -2.98 -0.90 -0.41; Al 2.97 0.51 0.96; Al -0.20 2.80 1.49; Al 1.41 2.79 -0.85; O 2.83 1.73 -0.28; O -0.17 -2.55 -2.35; Al -1.14 0.42 3.29; O -0.56 0.96 -3.35; Al 2.30 0.07 -2.70"}, "cell 4": {"from_its_crystal_eV": 4.18, "charge_correction_in_that_eV": 3.37, "film's_bonds_changed": {"broken": {"Al–O": 7}, "made": {"Al–O": 7}}, "neighbours_Å": "O 1.68, O 1.88, O 1.90, O 1.95, O 2.06", "guest's_Bader_charge_e": 1.98, "cell's_moment_μB": 2.0, "guest's_Hirshfeld_moment_μB": 1.92, "highest_filled_level": {"over_the_film's_valence_edge_eV": -1.68, "share_on_the_guest": 0.51}, "lowest_empty_level": {"over_the_film's_valence_edge_eV": -0.32, "share_on_the_guest": 0.61}}}}}, "doubts": ["Some of these results are doubtful; see the notes after them."], "notes_on_the_results": {"doubts": ["At charge 0 in cell 1, in r²SCAN, r²SCAN+rVV10, PBEsol, HSE06 and DD-PBE0, an electron lies in the film, away from the guest.", "At charge 0 in cell 1, the program questions the state or energy in HSE06 (gap_may_close).", "At charge 0 in cell 3, in r²SCAN, r²SCAN+rVV10, PBEsol, HSE06 and DD-PBE0, an electron lies in the film, away from the guest.", "At charge 0, the cells' sites rank quite differently in PBEsol and DD-PBE0 than in r²SCAN, so the mean there is probably too high, and its levels unsure.", "At charge +1 in cell 3, in r²SCAN, r²SCAN+rVV10, PBEsol, HSE06 and DD-PBE0, an electron lies in the film, away from the guest.", "At charge +1, the cells' sites rank quite differently in DD-PBE0 than in r²SCAN, so the mean there is probably too high, and its levels unsure.", "At charge +2, the cells' sites rank quite differently in DD-PBE0 than in r²SCAN, so the mean there is probably too high, and its levels unsure.", "At charge +3, the cells' sites rank quite differently in DD-PBE0 than in r²SCAN, so the mean there is probably too high, and its levels unsure.", "At charge +4, the cells' sites rank quite differently in PBEsol than in r²SCAN, so the mean there is probably too high, and its levels unsure."]}, "run_times": ["the guest's starting places, by geometry alone, 4 runs: 5 to 7 s each on 4 vCPUs (AMD EPYC 9755).", "relaxations with a learned potential, and not DFT, 40 runs (111 atoms): 6 to 29 s each on one shared H100.", "relaxations at each charge, in r²SCAN at the searches' cutoff, in our DFT code, 4 runs (111 atoms): 184 to 279 s each on one H100.", "relaxations at each charge, in r²SCAN at the searches' cutoff, in our DFT code, 23 runs (111 atoms): 468 to 1,543 s each on 4 vCPUs (AMD EPYC 9755).", "relaxations of the film with the guest taken out, in r²SCAN at the searches' cutoff, in our DFT code, 19 runs (110 atoms): 92 to 340 s each on 4 vCPUs (AMD EPYC 9755).", "single points in r²SCAN, with the search for lower states, in our DFT code, 18 runs (110 atoms): 34 to 186 s each on 8 vCPUs (AMD EPYC 9755).", "single points in r²SCAN, then r²SCAN+rVV10, then PBEsol, with the search for lower states, in our DFT code, 24 runs (110 to 111 atoms): 32 to 299 s each on 8 vCPUs (AMD EPYC, AMD EPYC 9755).", "single points in HSE06, then DD-PBE0, with the search for lower states, in our DFT code, 4 runs (110 atoms): 12 to 19 s each on one H200.", "single points in HSE06, then DD-PBE0, with the search for lower states, in our DFT code, 18 runs (111 atoms): 23 to 38 s each on one H100.", "single points in HSE06, then DD-PBE0, with the search for lower states, in our DFT code, 2 runs (111 atoms): 726 to 886 s each on 16 vCPUs (AMD EPYC 9755).", "the free atom in r²SCAN, in our DFT code (1 atoms): 26 s on 8 vCPUs (AMD EPYC).", "the free atom in r²SCAN+rVV10, in our DFT code (1 atoms): 35 s on 8 vCPUs (AMD EPYC).", "the free atom in PBEsol, in our DFT code (1 atoms): 19 s on 8 vCPUs (AMD EPYC).", "the free atom in HSE06, in our DFT code (1 atoms): 29 s on 8 vCPUs (AMD EPYC).", "the free atom in DD-PBE0, in our DFT code (1 atoms): 46 s on 8 vCPUs (AMD EPYC 9755).", "the guest's own crystal, relaxed in r²SCAN, in our DFT code (2 atoms): 11 s on 8 vCPUs (AMD EPYC).", "the guest's own crystal, relaxed in r²SCAN+rVV10, in our DFT code (2 atoms): 11 s on 8 vCPUs (AMD EPYC).", "the guest's own crystal, relaxed in PBEsol, in our DFT code (2 atoms): 16 s on 8 vCPUs (AMD EPYC)."]}